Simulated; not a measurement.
{"formula": "Bi2Ge3Te6", "space_group": "R3m", "property": "Seebeck coefficient against doping and temperature", "of": {"carriers": "holes"}, "method": {"name": "Boltzmann equation at a constant relaxation time, on HSE06's bands with spin–orbit coupling, as our own script fitted them to its levels and r²SCAN's", "program": "The DFT code and BoltzTraP2 26.3.1", "known_error": "In our tests on five undoped semimetals at 300 K, it had the wrong sign in two, and missed the measured coefficients by 8 to 79 μV/K, while it gave another, Fe₂VAl, a false gap of about 1 eV. In later tests with the DFT code on ScAs and WSi₂, whose bands overlap by over 1 eV, it had the right signs, and missed their small coefficients by up to 7 μV/K. In our tests on 16 doped crystals with gaps under 1 eV in r²SCAN, it missed 66 measured coefficients by 20 μV/K in the median, and nine in ten by under 70. Our checks add no k-points between the lines that a note describes, so a value can occasionally be off by several times what they show, above all where many bands cross near an edge, as in a supercell."}, "notes": ["Each mass is that of one parabolic band with as many holes and the same conductivity or Seebeck coefficient. Those are of the holes alone, and count the undoped crystal's own among them.", "The values without an axis are for grains of all orientations side by side.", "While one sign of carrier conducts, the coefficient depends on how the relaxation time changes with energy, and not on its length. The second set of values has scattering in proportion to the density of states, which in doped crystals missed measurements by more, nearly always falling short, and sometimes had the wrong sign. Among undoped semimetals it had the measured sign in CoSi, NbP, NbAs, TaAs and ScAs, but on r²SCAN's bands not in Fe₂VAl.", "Doping only moves the Fermi level in the static crystal's bands, which is crude at 10²¹ per cm³. Phonon drag and polarons are left out, and whether the crystal can be so doped or so heated isn't calculated.", "The remaining notes are on the crystal's structure and ground state.", "A real form can lie above another if it is made at high pressure or temperature. DFT can also misrank two forms, as r²SCAN puts rutile above anatase, and hcp Co above bcc."], "caution": "Some of these results are doubtful; see the notes after them.", "values": {"net_doping_per_cm3": [1e+18, 1e+19, 1e+20, 1e+21], "seebeck_coefficient_microvolt_per_K": {"300 K": [-10, 3, 62, 6], "600 K": [-21, -16, 25, 21], "900 K": [-22, -20, 1, 39]}, "seebeck_coefficient_with_scattering_by_density_of_states_microvolt_per_K": {"300 K": [15, 16, 14, -3], "600 K": [22, 23, 25, 1], "900 K": [30, 30, 31, 6]}, "seebeck_coefficient_by_axis_microvolt_per_K": {"a": {"300 K": [6, 19, 64, 6], "600 K": [-12, -7, 33, 21], "900 K": [-16, -14, 7, 37]}, "c": {"300 K": [-76, -65, 48, 3], "600 K": [-63, -60, -18, 25], "900 K": [-54, -52, -36, 51]}}, "conductivity_over_relaxation_time_1e18_per_ohm_m_s": {"300 K": [9.0, 9.1, 13, 35], "600 K": [16, 16, 17, 35], "900 K": [22, 22, 22, 36]}, "conductivity_over_relaxation_time_by_axis_1e18_per_ohm_m_s": {"a": {"300 K": [11, 11, 17, 47], "600 K": [20, 20, 21, 47], "900 K": [27, 27, 28, 47]}, "c": {"300 K": [5.3, 5.0, 5.3, 10], "600 K": [8.5, 8.4, 7.9, 11], "900 K": [11, 11, 10, 13]}}, "undoped_seebeck_coefficient_microvolt_per_K": {"300 K": -12, "600 K": -22, "900 K": -22}, "undoped_seebeck_coefficient_with_scattering_by_density_of_states_microvolt_per_K": {"300 K": 14, "600 K": 22, "900 K": 30}, "undoped_seebeck_coefficient_by_axis_microvolt_per_K": {"a": {"300 K": 5, "600 K": -13, "900 K": -16}, "c": {"300 K": -77, "600 K": -64, "900 K": -54}}, "undoped_conductivity_over_relaxation_time_1e18_per_ohm_m_s": {"300 K": 9.0, "600 K": 16, "900 K": 22}, "undoped_conductivity_over_relaxation_time_by_axis_1e18_per_ohm_m_s": {"a": {"300 K": 11, "600 K": 20, "900 K": 27}, "c": {"300 K": 5.3, "600 K": 8.6, "900 K": 11}}, "undoped_carriers_of_each_sign_per_cm3": {"300 K": 2.9e+19, "600 K": 8.7e+19, "900 K": 1.7e+20}, "fermi_level_below_the_valence_band_top_eV": {"300 K": [0.06, 0.07, 0.12, 0.41], "600 K": [0.08, 0.08, 0.11, 0.4], "900 K": [0.1, 0.1, 0.12, 0.39]}, "conductivity_mass_in_electron_masses": {"300 K": [0.16, 0.17, 0.23, 0.8], "600 K": [0.28, 0.28, 0.32, 0.8], "900 K": [0.4, 0.4, 0.42, 0.8]}, "seebeck_mass_in_electron_masses": {"300 K": [0.53, 0.54, 0.63, 0.2], "600 K": [0.61, 0.61, 0.61, 0.36], "900 K": [0.58, 0.58, 0.57, 0.49]}, "highest_power_factor_over_relaxation_time_1e10_W_per_m_K2_s": {"300 K": 5.6, "600 K": 5.2, "900 K": 5.4}, "doping_at_that_power_factor_per_cm3": {"300 K": 1e+20, "600 K": 3e+20, "900 K": 1e+21}, "seebeck_coefficient_at_that_power_factor_microvolt_per_K": {"300 K": 60, "600 K": 48, "900 K": 39}, "overlap_of_these_bands_eV": 0.09}, "structure": {"cell": {"a": 4.242, "c": 64.66}, "sites": [["Bi", "3a", 0, 0, 0], ["Bi", "3a", 0, 0, 0.2679], ["Ge", "3a", 0, 0, 0.4504], ["Ge", "3a", 0, 0, 0.5398], ["Ge", "3a", 0, 0, 0.7281], ["Te", "3a", 0, 0, 0.0831], ["Te", "3a", 0, 0, 0.185], ["Te", "3a", 0, 0, 0.3615], ["Te", "3a", 0, 0, 0.6343], ["Te", "3a", 0, 0, 0.8051], ["Te", "3a", 0, 0, 0.9067]], "relaxed_in": "r²SCAN+rVV10", "starting_structure": "a calculated one from the Materials Project"}, "ground_state": {"method": "r²SCAN+rVV10", "program": "dft", "energy_above_hull_meV_per_atom": 58, "magnetic_order": "none"}, "notes_on_the_results": {"notes": ["The bands are r²SCAN's, corrected by a fit to HSE06's own levels at 34 k-points. Near the edges the fit misses a point that is left out of it by about 5 meV, on average.", "The bands have an overlap of 0.09 eV, against an overlap of 0.09 eV in r²SCAN with spin–orbit coupling. A narrow gap or an overlap can change much with the method, and these results with it. HSE06 was made self-consistent on a thin k-mesh, which can widen a narrow gap by about 0.05 eV.", "The sums count the calculated bands' states within 1.2 eV of the band edges, with BoltzTraP2's limit on the Fermi function's argument (fd._FD_XMAX) set to 60. For the second set, our script finds the mean squared velocity at each energy in bins of 0.005 meV, on up to eight randomly shifted k-meshes.", "BoltzTraP2 interpolated the bands from 3,319 k-points that symmetry leaves distinct, and misses further points near the edges by about 1 meV. The crystal's lattice planes lie up to 21.6 Å apart, so each k-point near a band edge was put on a line of 16 across the zone, at right angles to those planes. As a check, the sums were repeated with lines of half as many, and with a Fourier series that is smoother from one line to the next, and on a coarser mesh of the interpolated bands, each time with other random shifts. That changes the given tables of Seebeck coefficients and conductivities by 3% or less, with a coefficient's size taken as at least 86 μV/K and at most 500.", "If the real crystal has a gap, even HSE06 may leave it too narrow or closed, since the structure was relaxed without one, which can move the bonds that set it.", "The undoped crystal's own electrons and holes change the coefficient by 10 μV/K or more up to 10²⁰ per cm³ at 300 K, up to 10²⁰ at 600 K and up to 10²⁰ at 900 K, and the second set's often at heavier doping and lower temperature too. Those values, of which some even have their sign reversed, hang on the overlap, and on giving electrons and holes the same relaxation time.", "The undoped values hang on the overlap, and the coefficient above all on the assumption that electrons and holes have the same relaxation time. At 300, 600 and 900 K the two sets disagree even in its sign, so the bands alone don't settle it.", "The highest power factor is sought among the dopings of 10¹⁷ to 10²¹ per cm³ that give the coefficient the carriers' own sign, and leave the Fermi level within 0.5 eV of the overlap. At 900 K it is still rising at one of those limits. At 300, 600 and 900 K its coefficient is under 100 μV/K in size, so the carriers' own conduction of heat would leave a poor thermoelectric.", "The remaining notes are on the crystal's structure and ground state.", "Another structure of this formula, one built by analogy with a form of Ge₃As₂Te₆, in space group R-3m, lies 15 meV per atom below the crystal.", "The ground state's bands, in r²SCAN+rVV10, touch or overlap only slightly, and that functional can close a real gap."]}, "run_times": {"this_property": ["r²SCAN single point, 2 runs (11 atoms): 6 s (49 k-points) and 34 s (361 k-points) on 4 vCPUs (AMD EPYC).", "r²SCAN single point with band energies, 2 runs (11 atoms, 169 k-points): 16 s (bands at 83 k-points) and 46 s (bands at 267 k-points) on 16 vCPUs (AMD EPYC).", "r²SCAN single point with band energies, 2 runs (11 atoms, 169 k-points): 23 s (bands at 17 k-points) and 23 s (bands at 15 k-points) on 4 vCPUs (AMD EPYC).", "r²SCAN+SOC single point with band energies, 43 runs (11 atoms, 196 k-points): from 32 s (bands at 4 k-points) to 5.1 min (bands at 87 k-points) on 16 vCPUs, summing to 1.7 h.", "Gaussian-process model of a hybrid's correction to the bands, 3 runs: 3 to 5 s each on 4 vCPUs (AMD EPYC), summing to 13 s.", "HSE06+SOC single point with band energies, 3 runs (11 atoms, 16 k-points, light settings): from 2.5 min (bands at 9 k-points) to 4.3 min (bands at 12 k-points) on 32 vCPUs (AMD EPYC), summing to 9.5 min.", "BoltzTraP2, band interpolation and Boltzmann transport, 2 runs (11 atoms, 18 bands, 3,319 irreducible k-points): 3.6 min each on 16 vCPUs.", "BoltzTraP2, band interpolation and Boltzmann transport, 2 runs (11 atoms): 72 s (16 bands, 1,667 irreducible k-points) and 2.1 min (18 bands, 3,319 irreducible k-points) on 4 vCPUs (Intel Xeon).", "Together these used 35 vCPU-hours."]}}